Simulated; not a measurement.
{"formula": "Na3LiP2O7", "space_group": "C222_1", "property": "Seebeck coefficient against doping and temperature", "of": {"carriers": "electrons"}, "method": {"name": "Boltzmann equation at a constant relaxation time, on HSE06's bands with spin–orbit coupling, as our own script fitted them to its levels and r²SCAN's", "program": "The DFT code and BoltzTraP2 26.3.1", "known_error": "In our only tests with gaps over 1 eV in r²SCAN, on three oxides and TiCoSb, whose gaps reach 2.2 eV, it fell short of all 14 measured coefficients, typically by a third. Our checks add no k-points between the lines that a note describes, so a value can occasionally be off by several times what they show, above all where many bands cross near an edge, as in a supercell."}, "notes": ["Each mass is that of one parabolic band with as many electrons and the same conductivity or Seebeck coefficient.", "The values without an axis are for grains of all orientations side by side.", "While one sign of carrier conducts, the coefficient depends on how the relaxation time changes with energy, and not on its length. The second set of values has scattering in proportion to the density of states, which in doped crystals missed measurements by more, nearly always falling short, and sometimes had the wrong sign.", "The highest power factor is sought among the dopings of 10¹⁷ to 10²¹ per cm³ that give the coefficient the carriers' own sign, and leave the Fermi level within 0.5 eV of the gap.", "Doping only moves the Fermi level in the static crystal's bands, which is crude at 10²¹ per cm³. Phonon drag and polarons are left out, and whether the crystal can be so doped or so heated isn't calculated.", "The remaining notes are on the crystal's structure and ground state.", "The gap in r²SCAN is typically 20 to 30% too narrow, by our tests."], "caution": "Some of these results are doubtful; see the notes after them.", "values": {"net_doping_per_cm3": [1e+18, 1e+19, 1e+20, 1e+21], "seebeck_coefficient_microvolt_per_K": {"300 K": [-408, -217, -70, null], "600 K": [-498, -302, -127, null], "900 K": [-552, -355, -170, null]}, "seebeck_coefficient_with_scattering_by_density_of_states_microvolt_per_K": {"300 K": [-364, -176, -47, null], "600 K": [-452, -258, -92, null], "900 K": [-504, -308, -129, null]}, "seebeck_coefficient_by_axis_microvolt_per_K": {"a": {"300 K": [-408, -217, -70, null], "600 K": [-498, -302, -127, null], "900 K": [-551, -354, -169, null]}, "b": {"300 K": [-408, -217, -70, null], "600 K": [-498, -302, -127, null], "900 K": [-551, -354, -169, null]}, "c": {"300 K": [-407, -216, -70, null], "600 K": [-499, -303, -128, null], "900 K": [-553, -356, -172, null]}}, "conductivity_over_relaxation_time_1e18_per_ohm_m_s": {"300 K": [0.054, 0.54, 5.3, null], "600 K": [0.053, 0.53, 5.2, null], "900 K": [0.052, 0.52, 5.2, null]}, "conductivity_over_relaxation_time_by_axis_1e18_per_ohm_m_s": {"a": {"300 K": [0.055, 0.55, 5.4, null], "600 K": [0.054, 0.54, 5.3, null], "900 K": [0.053, 0.53, 5.2, null]}, "b": {"300 K": [0.051, 0.51, 5.0, null], "600 K": [0.05, 0.5, 4.9, null], "900 K": [0.049, 0.49, 4.8, null]}, "c": {"300 K": [0.056, 0.56, 5.6, null], "600 K": [0.055, 0.55, 5.4, null], "900 K": [0.055, 0.55, 5.4, null]}}, "fermi_level_above_the_conduction_band_bottom_eV": {"300 K": [-0.06, 0.01, 0.15, null], "600 K": [-0.17, -0.04, 0.13, null], "900 K": [-0.3, -0.12, 0.11, null]}, "conductivity_mass_in_electron_masses": {"300 K": [0.52, 0.52, 0.53, null], "600 K": [0.53, 0.53, 0.54, null], "900 K": [0.54, 0.54, 0.55, null]}, "seebeck_mass_in_electron_masses": {"300 K": [0.51, 0.51, 0.52, null], "600 K": [0.52, 0.52, 0.52, null], "900 K": [0.52, 0.52, 0.53, null]}, "highest_power_factor_over_relaxation_time_1e10_W_per_m_K2_s": {"300 K": 3.0, "600 K": 8.4, "900 K": 16}, "doping_at_that_power_factor_per_cm3": {"300 K": 3e+19, "600 K": 9e+19, "900 K": 2e+20}, "seebeck_coefficient_at_that_power_factor_microvolt_per_K": {"300 K": -129, "600 K": -132, "900 K": -127}, "gap_of_these_bands_eV": 6.93}, "structure": {"cell": {"a": 5.485, "b": 9.108, "c": 12.2}, "sites": [["Na", "4a", 0.1544, 0, 0], ["Na", "8c", 0.1271, 0.3268, 0.8802], ["Li", "4b", 0, 0.0399, 0.25], ["P", "8c", 0.1419, 0.3326, 0.1481], ["O", "4b", 0, 0.4097, 0.25], ["O", "8c", 0.0429, 0.3254, 0.4442], ["O", "8c", 0.147, 0.0621, 0.6276], ["O", "8c", 0.227, 0.1821, 0.1871]], "relaxed_in": "r²SCAN", "starting_structure": "a calculated one from the Materials Project"}, "ground_state": {"method": "r²SCAN", "program": "dft", "energy_above_hull_meV_per_atom": 0, "magnetic_order": "none"}, "notes_on_the_results": {"notes": ["The bands are r²SCAN's, corrected by a fit to HSE06's own levels at 37 k-points. Near the edges the fit misses a point that is left out of it by about 1 meV, on average.", "The bands have a gap of 6.93 eV, against a gap of 5.83 eV in r²SCAN with spin–orbit coupling.", "The sums count the calculated bands' states within 1.2 eV of the band edges, with BoltzTraP2's limit on the Fermi function's argument (fd._FD_XMAX) set to 60. For the second set, our script finds the mean squared velocity at each energy in bins of 0.005 meV, on up to eight randomly shifted k-meshes.", "BoltzTraP2 interpolated the bands from 224 k-points that symmetry leaves distinct, and misses further points near the edges by about 1 meV. The crystal's lattice planes lie up to 12.2 Å apart, so each k-point near a band edge was put on a line of 12 across the zone, at right angles to those planes. As a check, the sums were repeated with lines of half as many, and with a Fourier series that is smoother from one line to the next, each time with other random shifts. That changes the given tables of Seebeck coefficients and conductivities by 3% or less, with a coefficient's size taken as at least 86 μV/K and at most 500.", "A null Seebeck coefficient at one doping is where the Fermi level would lie over 0.5 eV beyond the gap, which wasn't calculated."]}, "run_times": {"this_property": ["r²SCAN+SOC single point with band energies, 4 runs (26 atoms, 30 k-points): from 19 s (bands at 7 k-points) to 67 s (bands at 66 k-points) on 16 vCPUs (AMD EPYC), summing to 2.8 min.", "Gaussian-process model of a hybrid's correction to the bands, 3 runs: 1 to 2 s each on 4 vCPUs (AMD EPYC), summing to 5 s.", "HSE06+SOC single point with band energies, 3 runs (26 atoms, 16 k-points, light settings): from 1.9 min (bands at 9 k-points) to 5.0 min (bands at 12 k-points) on 32 vCPUs, summing to 8.7 min.", "r²SCAN+SOC single point with band energies, 2 runs (26 atoms, 30 k-points): 2.1 min (bands at 75 k-points) and 2.5 min (bands at 76 k-points) on 16 vCPUs (Intel Xeon).", "BoltzTraP2, band interpolation and Boltzmann transport, 3 runs (26 atoms, 28 bands): from 57 s (224 irreducible k-points) to 68 s (155 irreducible k-points) on 4 vCPUs (Intel Xeon), summing to 3.1 min.", "Together these used 6.8 vCPU-hours."]}}